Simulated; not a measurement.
{"formula": "LaTi(PO4)2", "space_group": "C2", "property": "effective masses", "method": {"name": "r²SCAN+U without spin–orbit coupling or phonons, as the bare bands' conductivity masses, averaged over each edge's carriers at 300 K", "program": "The DFT code and BoltzTraP2 26.3.1"}, "notes": ["A carrier's mass is the harmonic mean over directions.", "The distance to the next band is the least at one k-point, among the states within 0.1 eV of the edge.", "The masses are averaged over magnetic domains.", "The moments are held in their order, which a real crystal may have lost at 300 K. Another order, even of nearly the same energy, can halve or double a heavy mass.", "Values are capped at 50 mₑ. A heavier mass is only rough, and the interpolation's noise can make it far too light.", "These masses can depend strongly on the U, and with the same U two codes differed by a quarter in one of our tests. Real carriers in such a crystal may hop as small polarons, which are left out.", "The remaining notes are on the crystal's structure and ground state.", "r²SCAN+U can choose the wrong magnetic order, or give one to a crystal that really has none.", "A U can give moments to a compound with one d electron that really has none, as it does the metal SrVO₃, and VO₂, whose ions really pair."], "caution": "Some of these results are doubtful; see the notes after them.", "structure": {"cell": {"a": 8.006, "b": 5.265, "c": 7.361, "beta": 93.81}, "sites": [["La", "2a", 0, 0, 0], ["Ti", "2b", 0, 0.9575, 0.5], ["P", "4c", 0.1325, 0.4532, 0.2735], ["O", "4c", 0.0076, 0.2316, 0.2935], ["O", "4c", 0.0427, 0.7129, 0.2741], ["O", "4c", 0.2026, 0.4109, 0.0858], ["O", "4c", 0.2371, 0.9418, 0.5677]], "relaxed_in": "r²SCAN+U (U = 1.4 eV on Ti)", "starting_structure": "a calculated one from the Alexandria database"}, "values": {"electron_mass_mₑ": 23, "electron_masses_by_direction_mₑ": {"at 8° from the normal to the bc plane": 13, "along b": 30, "at 8° from c": 42}, "electron_density_of_states_mass_mₑ": 13, "effective_density_of_conduction_states_at_300_K_per_cm3": 1.1e+21, "distance_to_the_next_conduction_band_of_its_spin_eV": 0.1, "hole_mass_mₑ": 26, "hole_masses_by_direction_mₑ": {"along c": 10, "along b": "over 50", "normal to the bc plane": "over 50"}, "hole_density_of_states_mass_mₑ": 17, "effective_density_of_valence_states_at_300_K_per_cm3": 1.7e+21, "distance_to_the_next_valence_band_of_its_spin_eV": 2.26}, "ground_state": {"method": "r²SCAN+U", "program": "dft", "energy_above_hull_meV_per_atom": 25, "magnetic_order": "antiferromagnetic"}, "notes_on_the_results": {"notes": ["Holes: 10.5 mₑ along c, 73 along b and 230 normal to the bc plane, with a harmonic mean of 26.4. Their density-of-states mass, with all bands and valleys, is 16.6 mₑ. At the edge's own wavevector, the next band of its spin lies 2.59 eV lower. Among the states within 0.1 eV of the edge, that vertical distance falls to about 2.26 eV.", "The magnetic cell is twice as large as the crystal's primitive cell. That folds the bands, so the next band can be the same one, brought from another wavevector."], "on_the_method": {"known_error": "We have no test on magnets or on bands as narrow as its electrons' and holes', whose masses depend strongly on the functional and the U, and whose real carriers often hop as small polarons."}}, "run_times": {"this_property": ["r²SCAN+U single point with band energies, 4 runs (24 atoms, 128 k-points, spin-polarised): from 58 s (bands at 91 k-points) to 2.6 min (bands at 320 k-points) on 16 vCPUs (AMD EPYC), summing to 7.7 min.", "BoltzTraP2, band interpolation and Boltzmann transport (24 atoms, 6 bands, 249 irreducible k-points): 4 s on 4 vCPUs (AMD EPYC).", "Together these used 2.0 vCPU-hours."]}}